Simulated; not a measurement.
{"formula": "EuGeRuO6", "space_group": "P312", "property": "electric field gradients and quadrupole couplings", "method": {"name": "r²SCAN", "program": "dft", "known_error": "In our tests on 74 crystals, none a known magnet or with a U, 83 quadrupole couplings lay typically 10% from the measured ones, but small ones can be far off, and in four salts with nearly degenerate d orbitals Fe's Mössbauer splittings were mostly 1.6 to 3 times too large."}, "notes": ["The gradients are for atoms at rest. Vzz is the tensor's principal value of largest size. A coupling is the size of eQVzz/h, for the isotope's tabulated quadrupole moment Q (Stone, IAEA, INDC(NDS)-0833, 2021).", "Spin–orbit coupling is left out, which can move the gradients at and beside Eu. In our tests it moved some heavy elements' by next to nothing, and Bi's in Bi₂Se₃ by over half.", "The remaining notes are on the crystal's structure and ground state.", "r²SCAN puts Eu's filled 4f levels too high, which narrows the gap of a compound of divalent Eu or closes it, and its volume can be 5% too small. It also binds trivalent Eu too weakly, by about 0.6 eV for each Eu atom beyond its usual error, in our test against measurement.", "Beside the open 4f shell of trivalent Ce, Eu or Yb, the gap in r²SCAN usually opens at the 4f levels, and was 4 to 8 times too narrow in our tests on five oxides.", "r²SCAN can choose the wrong magnetic order, or give one to a crystal that really has none."], "caution": "Some of these results are doubtful; see the notes after them.", "values": {"sites": {"Eu": {"Vzz_1e21_V_per_m2": null}, "Ge": {"Vzz_1e21_V_per_m2": 1.25, "asymmetry": 0.89, "isotope": "73Ge", "quadrupole_coupling_size_MHz": 5.93, "highest_NQR_line_MHz": 0.922}, "Ru": {"Vzz_1e21_V_per_m2": 1.8, "asymmetry": 0.46, "isotope": "101Ru", "quadrupole_coupling_size_MHz": 20.0, "highest_NQR_line_MHz": 5.77}, "O": {"Vzz_1e21_V_per_m2": -5.79, "asymmetry": 0.88, "isotope": "17O", "quadrupole_coupling_size_MHz": 3.58, "highest_NQR_line_MHz": 0.967}}}, "structure": {"cell": {"a": 5.053, "c": 5.011}, "sites": [["Eu", "1a", 0, 0, 0], ["Ge", "1d", "1/3", "2/3", 0.5], ["Ru", "1f", "2/3", "1/3", 0.5], ["O", "6l", 0.0072, 0.3724, 0.7105]], "relaxed_in": "r²SCAN", "starting_structure": "a calculated one, made by putting other elements into a structure from the Materials Project or the Crystallography Open Database and relaxing it with the learned potential PET-OMat"}, "ground_state": {"method": "r²SCAN", "program": "dft", "energy_above_hull_meV_per_atom": 0, "magnetic_order": "antiferromagnetic"}, "notes_on_the_results": {"notes": ["In 10²¹ V/m², Vzz comes out as −8.96 (asymmetry 0.65) at Eu. That isn't given as a value, since the f shell isn't half full, and this calculation can't be relied on for which of its orbitals are filled.", "The gradients are those of the magnetic state, whose order, uneven filling of the orbitals or slight distortion can give a site a gradient or an asymmetry that the structure's symmetry forbids. Where it makes a site's atoms differ, the largest is given. Vzz runs from −5.79 to −5.24 at O, from +1.15 to +1.25 at Ge and from +1.58 to +1.80 at Ru. An NQR line leaves out the hyperfine field of that order, which would split it.", "Where the asymmetry is near 1, Vzz's sign and axis say little.", "The remaining notes are on the crystal's structure and ground state.", "Its Eu has a moment of about 6 μB, which marks it as trivalent, or nearly so. The real trivalent ion has no moment in its ground state, since its orbital moment, which is left out here, cancels its spin. r²SCAN also puts its one empty majority-spin 4f level at or just above the Fermi level, which closes any real gap or makes it far too narrow.", "In its magnetic order, a distortion strains the crystal by up to 0.4% and shifts atoms by up to 0.02 Å, which is averaged out in the structure that is given.", "The ground state leaves out spin–orbit coupling, which is strong on Ru, and can change or remove the moments, and with them the order and any gap."]}, "run_times": {"this_property": ["r²SCAN single point with electric field gradients, with its SCF unconverged (36 atoms, 128 k-points, spin-polarised): 38 min on 16 vCPUs (Intel Xeon).", "r²SCAN single point with electric field gradients (36 atoms, 128 k-points, spin-polarised): 15 min on 32 vCPUs (Intel Xeon).", "r²SCAN single point, with its SCF unconverged (36 atoms, 128 k-points, spin-polarised): 34 min on 16 vCPUs (Intel Xeon).", "r²SCAN single point (36 atoms, 128 k-points, spin-polarised): 37 min on 32 vCPUs (AMD EPYC).", "Together these used 47 vCPU-hours."]}}